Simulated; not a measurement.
{"formula": "MnPSe3", "space_group": "R-3", "property": "the gap and the moments in a hybrid functional", "method": {"name": "a hybrid functional, starting from the crystal as relaxed in r²SCAN+rVV10", "program": "dft", "settings": {"hybrid": "B3LYP"}, "run_in": "B3LYP", "as_run": ["The DFT code calculated the crystal as relaxed in r²SCAN+rVV10, with no atom moved and in its magnetic order, in B3LYP, which has 20% exact exchange at every range, with parameters fitted to molecules."], "in_general": "Bands and any moments are made self-consistent in the hybrid from the ground state's magnetic order, with atoms held and without spin–orbit coupling. The less a crystal screens, the more exact exchange it needs. In our tests against 125 nonmagnetic solids' measured gaps, HSE06 was mostly nearer where PBE0 gave under 5 eV, which averaged 0.5 too wide. PBE0 was nearer above. Beyond 6.5 eV both fell short. The DFT code gives the levels and the moments, and our own scripts find the band edges among them."}, "notes": ["The DFT code calculated the crystal as relaxed in r²SCAN+rVV10, with no atom moved and in its magnetic order, in B3LYP, which has 20% exact exchange at every range, with parameters fitted to molecules."], "structure": {"cell": {"a": 6.354, "c": 20.072}, "sites": [["Mn", "6c", 0, 0, 0.1675], ["P", "6c", 0, 0, 0.4446], ["Se", "18f", -0.0009, 0.3351, 0.2512]], "relaxed_in": "r²SCAN+rVV10", "starting_structure": "a calculated one from the Materials Project"}, "values": {"band_gap_by_B3LYP_in_eV": 2.73}, "notes_on_the_results": {"notes": ["Band gap (B3LYP): 2.73 eV, indirect, from a point near k = (0.31, −0.16, 0.21) to a point near k = (0.33, 0.33, 0.1). The least direct gap is 2.78 eV, at a point near k = (0.65, −0.32, 0.59). r²SCAN+rVV10's own gap is 1.58 eV, and its least direct gap is 1.65 eV. Here k is in the reciprocal axes of the conventional cell.", "Moments in B3LYP: Mn 4.42 (4.38 before) μB, with a net moment of 0.00 μB per formula unit."]}, "run_times": {"this_calculation": ["B3LYP single point with band energies (10 atoms, 36 k-points, bands at 5 k-points, spin-polarised): 82 s on 16 vCPUs (Intel Xeon)."]}}